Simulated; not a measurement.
{"fragment": "CH2OH", "formula": "CH3O", "face": "ε-TaN(10-11)", "about": "Part of a network of reactions for the thermal atomic layer deposition of TaN on itself. The slab was cut from the crystal at rev-vdW-DF2's lattice (a = 5.210, c = 2.913 Å), and is 9.2 Å thick, with its lowest 58% of atoms held and N outermost. In rev-vdW-DF2 it had the lowest surface energy of 12 endings with the film's own formula, of 4 low-index faces that aren't polar, each in its smallest cell. In rev-vdW-DF2's tests of this slab with Cl, CO and an adatom, a finer k-mesh than the energies' moved an energy of adsorption by up to 0.02 eV (0.7%), a wider cell (where the site was the same) by 0.006 eV (0.3%), and more held layers by 0.03 eV (1.1%), where the percentages are of those energies' mean size. Vibrations are taken on a rigid slab, so by the reduced mass the stretch of a bond to one of its N, other than H's, can be a quarter or more too low. The film is taken to be this form of the crystal, though it may grow in another, or be amorphous.", "method": "Plane-wave PAW DFT. rev-vdW-DF2 made the structures and vibrations, from starts that learned potentials proposed, and r²SCAN+rVV10, optB88-vdW and RPBE are single points on those structures. optB88-vdW is close kin to rev-vdW-DF2, so their agreement shows little, and RPBE has no dispersion, so it binds large fragments too weakly. A star marks what is adsorbed. Each fragment is alone in its cell on a clean face, where a film that grows is crowded and rough. Energies are electronic, with no zero-point energy unless they say so. The slab is Ta48N48, with its lowest 56 atoms held, in a cell of 1.12 nm² by 25 Å, with a dipole correction. Its k-mesh is 2×2 shifted for structures and 3×3 shifted for energies, which are extrapolated from a Gaussian smearing of 0.2 eV. Each energy had a search for lower electronic states. rev-vdW-DF2's also tested for a magnet, and the other methods have spin only where it found one. Free molecules and solids were relaxed in rev-vdW-DF2 too, in cells and meshes of their own, and each method has one cutoff for them and the slab. Atoms count as bonded within 1.22 times the sum of their covalent radii plus 0.1 Å, and hollows of different stacking aren't told apart. Wavenumbers are with the slab held still, so by the reduced mass the stretch of a bond to one of its atoms is too low, by up to about half where that atom is much the lighter.", "search": "The learned potential PET-MAD relaxed 40 starts, which were made by docking it at random sites. It then tried 16 changes to the lowest. Another learned potential relaxed 96 more starts. DFT relaxed 5 of the proposed structures.", "known_errors": ["Against 9 binding energies of H, O and small molecules on Ru, Rh and Ir, derived from measurements, the mean absolute error was 0.33 eV (29% of the mean size) in rev-vdW-DF2, 0.49 (43%) in r²SCAN+rVV10, 0.33 (29%) in optB88-vdW and 0.29 (25%) in RPBE. In rev-vdW-DF2, all of them were too strong. RPBE's error is mostly that of NH₃ and two alkanes, which it binds too weakly or not at all. In rev-vdW-DF2, 7 differences between them of over 0.2 eV (0.61 on average) were 25% off, and 100% had the right sign. So rev-vdW-DF2 missed our pass mark (0.2 eV and 25%, with differences under 50% off and 85% right in sign). Trends between faces are barely tested. No measured case had a halogen, a precursor or a large ligand, or was on Mo or a compound.", "A random 75 early fragments were searched again, about three times as hard and from another seed. In rev-vdW-DF2 that found a state over 0.1 eV lower (3% of a mean formation energy) in 6 of them, by at most 0.8 eV. The larger ones among them had had about 50 to 65 starts on PET-MAD, where later ones have 112."], "formation_energy_eV": {"reaction": "CH4(g) + H2O(g) → CH2OH* + 1.5 H2(g)", "rev-vdW-DF2": -0.01, "r²SCAN+rVV10": -0.05, "optB88-vdW": -0.05, "RPBE": 0.87, "range": "0.92 eV, 376% of their mean size (0.04 eV without RPBE)", "signs": "differ, but only by RPBE's"}, "in_rev-vdW-DF2": {"bonded": "C to 2 Ta; O to 1 Ta", "bonds_to_the_slab_Å": {"C1–Ta(s)": [2.34, 2.59], "O4–Ta(s)": [2.15]}, "own_bonds_Å": {"C1–H2": 1.09, "C1–H3": 1.09, "C1–O4": 1.49, "O4–H5": 0.98}, "bader_charge_e": -0.46, "bader_charges_e": {"C1": -0.08, "H2": 0.05, "H3": 0.05, "O4": -1.06, "H5": 0.57}, "work_function_eV": {"clean": 4.28, "with_it": 3.96}, "d_band_centre_of_the_bonded_atoms_when_clean_eV": 0.93, "largest_move_of_a_slab_atom_Å": 0.06, "wavenumbers_cm-1": "113 132 230 360 425 582 634 800 1003 1135 1236 1363 2996 3080 3438", "poses_and_their_eV_above_it_on_the_structures_mesh": [["C to 2 Ta; O to 1 Ta", 0.0], ["C to 2 Ta; O to 1 Ta", 0.05], ["C to 1 Ta; O to 1 Ta", 0.25], ["C to 1 Ta; O to 1 Ta", 0.26]], "structure_Å": "C1 0.00 0.00 1.08; H2 -0.28 -1.03 1.33; H3 0.87 0.33 1.67; O4 -1.11 0.91 1.48; H5 -1.97 0.43 1.52; Ta(s) 0.59 -1.04 -1.21; Ta(s) -0.65 1.59 -0.51"}, "run_times": ["a search for a fragment's poses with the learned potential PET-MAD (101 atoms): 348 s on 16 vCPUs (Intel Xeon).", "relaxations with a learned potential, and not DFT (101 atoms): 15 s on one shared H100.", "rev-vdW-DF2 relaxation of a slab, 6 runs (96 to 101 atoms): 72 to 390 s each on 16 vCPUs (AMD EPYC, Intel Xeon).", "rev-vdW-DF2 single point on a slab, with a search for lower electronic states, 3 runs (96 to 101 atoms): 51 to 1,028 s each on 16 vCPUs (AMD EPYC, Intel Xeon).", "r²SCAN+rVV10 single point on a slab, with a search for lower electronic states, 2 runs (96 to 101 atoms): 315 to 514 s each on 16 vCPUs (AMD EPYC, Intel Xeon).", "optB88-vdW single point on a slab, with a search for lower electronic states, 2 runs (96 to 101 atoms): 78 to 98 s each on 16 vCPUs (AMD EPYC).", "RPBE single point on a slab, with a search for lower electronic states, 2 runs (96 to 101 atoms): 122 to 153 s each on 16 vCPUs (AMD EPYC, Intel Xeon).", "rev-vdW-DF2 force constants of an adsorbate by finite differences in the DFT code (101 atoms): 1,451 s on 16 vCPUs (Intel Xeon)."]}